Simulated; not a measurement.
{"series": "Wet etching of Si(OH)₃–C₆H₅, with 3 further water molecules", "what_changes": "the etchant", "about": "These values are gathered from the members' own records, and the series may have further members that aren't given here. A pair of members is compared in the methods that have both. The methods disagree on it if two put it in opposite orders, each by more than any stated margin, and it's otherwise too close to tell if one is within that margin. Signs are counted likewise. A percentage is null where the mean size is within the margin. Agreement between methods doesn't show that they're right.", "quantities": [{"quantity": "the free-energy barrier at 25 °C, in kJ/mol, as the largest rise from the separate reactants, their complex or an intermediate", "methods_and_checks": ["Each cluster is a free molecule, whose name gives the bond that breaks after a dash, or as atoms 1 and 2 of its SMILES, and one step's rate isn't a film's etch rate. The functionals' values are def2-TZVPD single points by PySCF 2.15.1, in SMD water unless another continuum is named, on B3LYP-D4's structures, which a learned potential proposed, and with B3LYP-D4's vibrations. Any CCSD(T) is Psi4 1.11's DLPNO, with MP2's correction to the basis limit and ωB97M-V's solvation. The separate reactants are the cluster alone, and the etchant with its waters, each at 1 mol/L but for water, which is pure. Every method's barrier is along the path whose top is the lowest found by ωB97M-V, though it may start from a minimum beside that path, and every method's highest free energy is on that same path, which needn't be the lowest by the other methods. These calculations missed their check against measurements. ωB97M-V's barriers are 13 kJ/mol (17%) off on average for molecules in water, and order 49 of 53 clearly different pairs rightly, but its differences are about as far off as the measured ones are large. Against films' etch rates it's 27 kJ/mol (30%) off for Si, Ge and their compounds, and 44 (54%) too low for metals' oxides. It orders only 24 of 35 clear pairs of films rightly, and wrongly makes nitride faster than silica in dilute HF, and Ge slower than Si in H₂O₂.", {"for": ["OH⁻", "H₃O⁺ (hydrolysis)"], "about": "Water's own path also runs in such a bath, so a barrier above water's doesn't mean that this etchant slows the step."}, {"for": ["H₃O⁺ (hydrolysis)"], "about": "H₃O⁺ has to stay beside the bond, and one of its own few waters attacks, so its barrier is probably higher than in a bath. "}], "members": [{"member": "water", "note": "Direct.", "ωB97M-V": 165.6, "PBE0-D3(BJ)": 160.0, "r²SCAN-D4": 142.5, "LC-ωPBE-D3(BJ)": 166.7, "ωB97M-V in C-PCM": 171.4}, {"member": "OH⁻", "note": "Associative. Its record lists a doubt.", "ωB97M-V": 115.6, "PBE0-D3(BJ)": 121.3, "r²SCAN-D4": 118.6, "LC-ωPBE-D3(BJ)": 129.6, "ωB97M-V in C-PCM": 109.8}, {"member": "H₃O⁺ (hydrolysis)", "note": "Direct.", "PBE0-D3(BJ)": 117.9, "r²SCAN-D4": 107.6, "LC-ωPBE-D3(BJ)": 134.1, "ωB97M-V in C-PCM": 127.0}, {"member": "HF", "note": "Direct.", "ωB97M-V": 126.1, "PBE0-D3(BJ)": 124.7, "r²SCAN-D4": 109.0, "LC-ωPBE-D3(BJ)": 129.2, "ωB97M-V in C-PCM": 133.7}, {"member": "F⁻", "note": "Associative.", "ωB97M-V": 135.9, "PBE0-D3(BJ)": 133.4, "r²SCAN-D4": 119.9, "LC-ωPBE-D3(BJ)": 150.2, "ωB97M-V in C-PCM": 127.8}, {"member": "HF₂⁻", "note": "Associative.", "ωB97M-V": 126.0, "PBE0-D3(BJ)": 129.3, "r²SCAN-D4": 107.5, "LC-ωPBE-D3(BJ)": 137.0, "ωB97M-V in C-PCM": 131.5}]}, {"quantity": "the path's highest free energy above the separate reactants at 25 °C, in kJ/mol", "methods_and_checks": ["Each cluster is a free molecule, whose name gives the bond that breaks after a dash, or as atoms 1 and 2 of its SMILES, and one step's rate isn't a film's etch rate. The functionals' values are def2-TZVPD single points by PySCF 2.15.1, in SMD water unless another continuum is named, on B3LYP-D4's structures, which a learned potential proposed, and with B3LYP-D4's vibrations. Any CCSD(T) is Psi4 1.11's DLPNO, with MP2's correction to the basis limit and ωB97M-V's solvation. The separate reactants are the cluster alone, and the etchant with its waters, each at 1 mol/L but for water, which is pure. Every method's barrier is along the path whose top is the lowest found by ωB97M-V, though it may start from a minimum beside that path, and every method's highest free energy is on that same path, which needn't be the lowest by the other methods. These calculations missed their check against measurements. ωB97M-V's barriers are 13 kJ/mol (17%) off on average for molecules in water, and order 49 of 53 clearly different pairs rightly, but its differences are about as far off as the measured ones are large. Against films' etch rates it's 27 kJ/mol (30%) off for Si, Ge and their compounds, and 44 (54%) too low for metals' oxides. It orders only 24 of 35 clear pairs of films rightly, and wrongly makes nitride faster than silica in dilute HF, and Ge slower than Si in H₂O₂.", {"for": ["OH⁻", "H₃O⁺ (hydrolysis)"], "about": "Water's own path also runs in such a bath, so a barrier above water's doesn't mean that this etchant slows the step."}, {"for": ["H₃O⁺ (hydrolysis)"], "about": "H₃O⁺ has to stay beside the bond, and one of its own few waters attacks, so its barrier is probably higher than in a bath. "}], "members": [{"member": "water", "ωB97M-V": 165.6, "PBE0-D3(BJ)": 160.0, "r²SCAN-D4": 142.5, "LC-ωPBE-D3(BJ)": 166.7, "ωB97M-V in C-PCM": 171.4}, {"member": "OH⁻", "ωB97M-V": 102.1, "PBE0-D3(BJ)": 107.2, "r²SCAN-D4": 101.8, "LC-ωPBE-D3(BJ)": 119.3, "ωB97M-V in C-PCM": 94.6}, {"member": "H₃O⁺ (hydrolysis)", "PBE0-D3(BJ)": 117.9, "r²SCAN-D4": 107.6, "LC-ωPBE-D3(BJ)": 134.1, "ωB97M-V in C-PCM": 127.0}, {"member": "HF", "ωB97M-V": 126.1, "PBE0-D3(BJ)": 124.7, "r²SCAN-D4": 109.0, "LC-ωPBE-D3(BJ)": 129.2, "ωB97M-V in C-PCM": 133.7}, {"member": "F⁻", "ωB97M-V": 135.9, "PBE0-D3(BJ)": 133.4, "r²SCAN-D4": 119.9, "LC-ωPBE-D3(BJ)": 150.2, "ωB97M-V in C-PCM": 127.8}, {"member": "HF₂⁻", "ωB97M-V": 126.0, "PBE0-D3(BJ)": 129.3, "r²SCAN-D4": 107.5, "LC-ωPBE-D3(BJ)": 137.0, "ωB97M-V in C-PCM": 131.5}]}, {"quantity": "the free energy of the whole reaction with the neutral reagent, between separate molecules with no explicit water at 25 °C, in kJ/mol", "methods_and_checks": ["Each cluster is a free molecule, whose name gives the bond that breaks after a dash, or as atoms 1 and 2 of its SMILES, and one step's rate isn't a film's etch rate. The functionals' values are def2-TZVPD single points by PySCF 2.15.1, in SMD water unless another continuum is named, on B3LYP-D4's structures, which a learned potential proposed, and with B3LYP-D4's vibrations. Any CCSD(T) is Psi4 1.11's DLPNO, with MP2's correction to the basis limit and ωB97M-V's solvation. The separate reactants are the cluster alone, and the etchant with its waters, each at 1 mol/L but for water, which is pure.", "Against eight measured equilibria, ωB97M-V's net reactions are 28 kJ/mol (109%) too favourable for the four in which HF replaces a borate's OH, and 6 (47%) off on average for the rest.", {"for": ["HF"], "about": "Against the NBS tables (Wagman et al., J. Phys. Chem. Ref. Data 11, Suppl. 2, 1982), ωB97M-V in SMD hydrates a lone HF 14 kJ/mol (43%) too weakly, and a water 4 kJ/mol (16%) too strongly, which by itself makes the side with HF too high."}], "members": [{"member": "water", "ωB97M-V": -110.6, "PBE0-D3(BJ)": -103.7, "r²SCAN-D4": -112.6, "LC-ωPBE-D3(BJ)": -105.0, "CCSD(T)": -109.7, "ωB97M-V in C-PCM": -113.7}, {"member": "HF", "ωB97M-V": -144.7, "PBE0-D3(BJ)": -136.5, "r²SCAN-D4": -148.8, "LC-ωPBE-D3(BJ)": -138.0, "CCSD(T)": -144.8, "ωB97M-V in C-PCM": -145.5}], "agreement": {"margin": 4.0, "all methods": {"on_each_member's_sign": {"agree": 2, "disagree": 0}, "on_each_pair's_order": {"agree": 1, "disagree": 0}}, "PBE0-D3(BJ) against ωB97M-V": {"on_each_member's_sign": {"agree": 2, "disagree": 0}, "on_each_pair's_order": {"agree": 1, "disagree": 0}, "mean_difference": 7.55, "mean_absolute_difference_as_percent_of_the_mean_size": 5.9, "mean_absolute_difference_in_changes_between_members_as_percent_of_their_mean_size": 3.8}, "r²SCAN-D4 against ωB97M-V": {"on_each_member's_sign": {"agree": 2, "disagree": 0}, "on_each_pair's_order": {"agree": 1, "disagree": 0}, "mean_difference": -3.05, "mean_absolute_difference_as_percent_of_the_mean_size": 2.4, "mean_absolute_difference_in_changes_between_members_as_percent_of_their_mean_size": 6.2}, "LC-ωPBE-D3(BJ) against ωB97M-V": {"on_each_member's_sign": {"agree": 2, "disagree": 0}, "on_each_pair's_order": {"agree": 1, "disagree": 0}, "mean_difference": 6.15, "mean_absolute_difference_as_percent_of_the_mean_size": 4.8, "mean_absolute_difference_in_changes_between_members_as_percent_of_their_mean_size": 3.2}, "CCSD(T) against ωB97M-V": {"on_each_member's_sign": {"agree": 2, "disagree": 0}, "on_each_pair's_order": {"agree": 1, "disagree": 0}, "mean_difference": 0.4, "mean_absolute_difference_as_percent_of_the_mean_size": 0.4, "mean_absolute_difference_in_changes_between_members_as_percent_of_their_mean_size": 2.9}, "ωB97M-V in C-PCM against ωB97M-V": {"on_each_member's_sign": {"agree": 2, "disagree": 0}, "on_each_pair's_order": {"agree": 1, "disagree": 0}, "mean_difference": -1.95, "mean_absolute_difference_as_percent_of_the_mean_size": 1.5, "mean_absolute_difference_in_changes_between_members_as_percent_of_their_mean_size": 6.7}}}]}